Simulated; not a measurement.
{"formula": "CuIn3P2Te2", "space_group": "P-4m2", "property": "infrared spectrum", "method": {"name": "r²SCAN+rVV10, from the harmonic vibrations at Γ and the Born charges, with the response to a field in r²SCAN", "program": "dft", "known_error": "In our tests of r²SCAN on 200 measured infrared and Raman lines of 41 crystals, half of the frequencies were within 1.6% and nine in ten within 7%, soft ones worst, but no intensity was compared with a measurement."}, "notes": ["By symmetry, the optical modes are 3A1, seen in Raman spectra alone; and 4B2 + 7E, seen in both Raman and infrared spectra.", "Only a few kinds of bond are examined in naming a mode's motion, so it may also stretch others.", "The lines are at their harmonic, transverse frequencies. Stability away from Γ wasn't calculated. Intensities are areas, averaged over directions and for a mole of the formula as it's written. A relative one has the largest as 100, and is null where symmetry forbids the line. Brackets give the direction of the field that is absorbed. Only the main shares of the kinetic energy are given.", "The remaining notes are on the crystal's structure and ground state.", "The ground state's two gaps alone don't show whether spin–orbit coupling has inverted the bands.", "r²SCAN+rVV10 puts Cu's and Ag's filled d levels too high, so such a compound's gap is typically 0.6 to 1.1 eV too narrow, and can close.", "With spin–orbit coupling a gap in r²SCAN+rVV10 is usually too narrow, unless the bands are inverted, so it needn't be nearer the real one than the gap without."], "caution": "Some of these results are doubtful; see the notes after them.", "structure": {"cell": {"a": 4.262, "c": 12.137}, "sites": [["Cu", "1a", 0, 0, 0], ["In", "1d", 0, 0, 0.5], ["In", "2f", 0.5, 0.5, 0.2639], ["P", "2g", 0, 0.5, 0.3817], ["Te", "2g", 0, 0.5, 0.8845]], "relaxed_in": "r²SCAN+rVV10", "starting_structure": "a calculated one, made by putting other elements into a structure from the Materials Project or the Crystallography Open Database and relaxing it with the learned potential PET-OMat"}, "values": {"infrared_active_lines": 11, "strongest_line_cm-1": 296, "its_intensity_km_per_mol": 1236, "total_intensity_km_per_mol": 2156, "highest_polar_longitudinal_frequency_cm-1": 320, "lines": [{"frequency_cm-1": 43, "symmetry": "E (⊥ c)", "relative_intensity": 0, "raman_active": true, "kinetic_energy": "Te 39%, In 29%, Cu 27%"}, {"frequency_cm-1": 50, "symmetry": "E (⊥ c)", "relative_intensity": 0, "raman_active": true, "kinetic_energy": "In 60%, Te 32%"}, {"frequency_cm-1": 63, "symmetry": "E (⊥ c)", "relative_intensity": 0, "raman_active": true, "kinetic_energy": "In 84%"}, {"frequency_cm-1": 95, "symmetry": "A1", "relative_intensity": null, "raman_active": true, "kinetic_energy": "In 49%, Te 47%"}, {"frequency_cm-1": 107, "symmetry": "B2 (∥ c)", "relative_intensity": 0, "raman_active": true, "kinetic_energy": "In 47%, Cu 23%, Te 21%"}, {"frequency_cm-1": 152, "symmetry": "B2 (∥ c)", "relative_intensity": 0, "raman_active": true, "kinetic_energy": "Cu 65%, In 20%", "motion": "stretches Cu–Te"}, {"frequency_cm-1": 166, "symmetry": "E (⊥ c)", "relative_intensity": 16, "raman_active": true, "kinetic_energy": "Te 52%, In 47%"}, {"frequency_cm-1": 178, "symmetry": "E (⊥ c)", "relative_intensity": 3, "raman_active": true, "kinetic_energy": "Cu 61%, Te 38%", "motion": "stretches Cu–Te"}, {"frequency_cm-1": 181, "symmetry": "A1", "relative_intensity": null, "raman_active": true, "kinetic_energy": "Te 53%, In 42%"}, {"frequency_cm-1": 185, "symmetry": "B2 (∥ c)", "relative_intensity": 7, "raman_active": true, "kinetic_energy": "In 69%, Te 29%"}, {"frequency_cm-1": 296, "symmetry": "E (⊥ c)", "relative_intensity": 100, "raman_active": true, "kinetic_energy": "P 82%, In 18%", "motion": "stretches In–P"}, {"frequency_cm-1": 302, "symmetry": "B2 (∥ c)", "relative_intensity": 46, "raman_active": true, "kinetic_energy": "P 83%, In 17%", "motion": "stretches In–P"}, {"frequency_cm-1": 307, "symmetry": "E (⊥ c)", "relative_intensity": 2, "raman_active": true, "kinetic_energy": "P 86%", "motion": "stretches In–P"}, {"frequency_cm-1": 314, "symmetry": "A1", "relative_intensity": null, "raman_active": true, "kinetic_energy": "P 91%", "motion": "stretches In–P"}]}, "ground_state": {"method": "r²SCAN+rVV10", "program": "dft", "energy_above_hull_meV_per_atom": 12, "magnetic_order": "none"}, "notes_on_the_results": {"notes": ["The Born charges, as means over directions and each element's atoms, are 0.81 for Cu, 2.66 for In, −2.77 for P and −1.62 for Te. A line's dipole needn't follow from the mean Born charges, since their principal values run from −2.20 to −1.07 for Te.", "Spin–orbit coupling may invert the bands, and these values, which leave it out, could then be far off."]}, "run_times": {"this_property": ["r²SCAN+rVV10 finite-difference Γ-point phonons with their ground state (8 atoms, 243 k-points): 81 s on 16 vCPUs (AMD EPYC).", "r²SCAN DFPT permittivity and Born charges with their ground state (8 atoms, 243 k-points, 1,944-point k-mesh for the density and further k-points of its own for the field's response): 49 s on 16 vCPUs (AMD EPYC).", "Together these used 35 vCPU-minutes."]}}